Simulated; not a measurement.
{"formula": "Rb2RuO4", "space_group": "Pnma", "property": "surface energy and band edges", "of": {"face": "(1 0 1)", "termination": "half a plane of O, with half a plane of O at 0.99 Å and RuO2 at 1.43 Å beneath it as cut"}, "method": {"name": "r²SCAN on a slab, with HSE06 for the band edges that are marked so", "program": "dft", "known_error": "Magnets with a gap are untested, and on ten faces of other crystals ionisation energies were on average 0.8 eV too low in r²SCAN and 0.4 eV off in HSE06, and up to 1.7 and 1.1 too low."}, "notes": ["The slab was started in the crystal's magnetic order, and no other was tried at the face.", "The band edges are the crystal's own, and leave out the face's states in the gap.", "The moments are sizes, for each element's outermost atoms, however deep those lie. Each is within a sphere whose radius is about 0.4 of its atom's shortest bond, so a change in that bond at the face changes the value by that alone.", "The cut isn't flat, but goes round some atoms.", "The cut breaks 23.5 Rb–O (2.78 to 3.49 Å) bonds per nm², for the two new faces together.", "The slab's atoms weren't shaken in DFT, so any distortion that orders the orbitals at the face may have been missed. In our tests with a U on six faces whose ions have a choice of orbitals, shaking lowered two surface energies, by 12 and 23%.", "The slab is bare and stoichiometric. A learned potential (PET-OMat) chose its cut and starting positions, from which r²SCAN relaxed it, with its middle held. A reconstruction may have been missed.", "The remaining notes are on the crystal's structure and ground state.", "r²SCAN can choose the wrong magnetic order, or give one to a crystal that really has none."], "caution": "Some of these results are doubtful; see the notes after them.", "structure": {"cell": {"a": 8.098, "b": 6.219, "c": 11.041}, "sites": [["Rb", "4c", 0.007, 0.25, 0.2045], ["Rb", "4c", 0.342, 0.25, 0.9203], ["Ru", "4c", 0.2811, 0.25, 0.5778], ["O", "4c", 0.1956, 0.25, 0.4291], ["O", "4c", 0.4984, 0.25, 0.5758], ["O", "8d", 0.2024, 0.0182, 0.6513]], "relaxed_in": "r²SCAN", "starting_structure": "a calculated one from the Materials Project", "slab": {"atoms": 168, "thickness_A": 19.6, "surface_cell": {"a": 12.44, "b": 13.69, "gamma": 90.0}}}, "values": {"surface_energy_J_per_m2": 0.31, "ionisation_energy_eV": 4.8, "electron_affinity_eV": 3.43, "ionisation_energy_hse06_eV": 5.83, "electron_affinity_hse06_eV": 3.14, "gap_at_face_eV": 0.65, "filled_surface_states_above_valence_top_eV": 0.59, "empty_surface_states_below_conduction_bottom_eV": 0.13, "tensile_surface_stress_averaged_over_directions_N_per_m": -0.1, "outer_atoms_move_out_from_slab_middle_A": {"O": -0.26}, "moment_within_spheres_of_topmost_atoms_μB": {"Ru": 0.79}, "their_moment_within_spheres_in_the_crystal_μB": {"Ru": 0.79}}, "ground_state": {"method": "r²SCAN", "program": "dft", "energy_above_hull_meV_per_atom": 0, "magnetic_order": "antiferromagnetic"}, "notes_on_the_results": {"notes": ["Relaxing moves O atoms by up to 1.7 Å, so the values are of a face that has rearranged, and may no longer end as it was cut.", "Another cut of this face gives 0.26 J/m².", "The remaining notes are on the crystal's structure and ground state.", "Learned potentials relaxed some other structures of this formula and put them higher, and DFT didn't calculate them, so one may still be lower.", "Without a U, the gap in r²SCAN of a compound with moments on an open d shell can be several times too narrow.", "The ground state leaves out spin–orbit coupling, which is strong on Ru, and can change or remove the moments, and with them the order and any gap."]}, "run_times": {"this_property": ["The learned potential PET-OMat, first guess at the structure, which DFT may not use (56 atoms): 11 s on 4 vCPUs (AMD EPYC).", "The learned potential PET-OMat, screening and relaxations of candidate slabs, 5 runs: from 9 s (at most 96 atoms) to 23 min (at most 200 atoms, 10 faces) on 16 vCPUs, summing to 36 min.", "r²SCAN relaxation in a fixed cell, 6 runs (4 k-points, spin-polarised, cell with vacuum): from 66 s (56 atoms, 5 steps) to 8.7 min (168 atoms, 8 steps) on 16 vCPUs (AMD EPYC), summing to 28 min.", "r²SCAN single point, 10 runs (spin-polarised, cell with vacuum): from 29 s (56 atoms, 2 k-points) to 6.6 min (168 atoms, 9 k-points) on 16 vCPUs (AMD EPYC), summing to 25 min.", "r²SCAN single point, 3 runs (56 atoms, spin-polarised): from 71 s (12 k-points) to 3.1 min (6 k-points, cell with vacuum) on 4 vCPUs (Intel Xeon), summing to 6.7 min.", "r²SCAN single point, 2 runs (spin-polarised): 80 s (56 atoms, 54 k-points) and 2.0 min (112 atoms, 9 k-points, cell with vacuum) on 16 vCPUs.", "r²SCAN single point with band energies, 5 runs (spin-polarised): from 18 s (56 atoms, 8 k-points, bands at 1 k-point) to 13 min (168 atoms, 9 k-points, bands at 14 k-points, cell with vacuum) on 16 vCPUs (AMD EPYC), summing to 34 min.", "HSE06 single point with band energies (56 atoms, 4 k-points, bands at 3 k-points, spin-polarised): 58 s on 32 vCPUs (AMD EPYC).", "HSE06 single point, 4 runs (spin-polarised, cell with vacuum): from 96 s (56 atoms, 2 k-points) to 30 min (112 atoms, 4 k-points) on 16 vCPUs (AMD EPYC), summing to 61 min.", "r²SCAN relaxation in a fixed cell, 2 runs (4 k-points, spin-polarised, cell with vacuum): 73 s (56 atoms, 7 steps) and 4.0 min (112 atoms, 5 steps) on 16 vCPUs.", "Together these used 52 vCPU-hours.", "These runs were for 4 cuts of its faces together."]}}